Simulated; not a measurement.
{"formula": "FrPaAs2", "space_group": "R-3m", "property": "refractive index and optical absorption", "method": {"name": "r²SCAN+rVV10 by independent particles, moved to HSE06's gap, without excitons, local fields, phonons or spin–orbit coupling", "program": "dft", "known_error": "In our tests on 54 crystals with direct gaps over 1.2 eV, it missed the refractive index measured below the gap by 3% on average, while Abbe numbers were about a quarter too high, and absorption near the edge was often only half the measured."}, "notes": ["If p, d or f levels of Pa form a band edge, spin–orbit coupling mixes them, which can brighten a weak or forbidden transition, though not one that parity forbids. r²SCAN+rVV10 misplaces the f levels of Pa, so the transitions from or to them are unreliable.", "The onsets share the error of HSE06's gap. In our three tests on gaps that end in an empty f level, HSE06 without spin–orbit coupling lay 0 to 1.1 eV above the measured optical gap.", "Coordinates of k are in the reciprocal axes of the conventional cell.", "The remaining notes are on the crystal's structure and ground state.", "Nearly all the compounds of Fr from which the hull is built are copies of like elements' compounds, so a missing competing phase is likelier than usual.", "Few compounds of Pa have been made, so a missing competing phase is likelier than usual.", "The gap in r²SCAN+rVV10 is typically 20 to 30% too narrow, by our tests."], "structure": {"cell": {"a": 4.279, "c": 25.367}, "sites": [["Fr", "3a", 0, 0, 0], ["Pa", "3b", 0, 0, 0.5], ["As", "6c", 0, 0, 0.2228]], "relaxed_in": "r²SCAN+rVV10", "starting_structure": "a guess, made by putting other elements into another crystal's structure, with its cell estimated from like compounds, by learned potentials and a fit to DFT's volumes"}, "values": {"refractive_index_at_long_wavelengths": 3.06, "electronic_permittivity": 9.39, "refractive_index_at_589_nm": 4.99, "refractive_index_at_589_nm_by_polarisation": {"across c": 5.63, "along c": 3.38}, "birefringence_at_long_wavelengths": 0.534, "birefringence_at_589_nm": 2.243, "abbe_number": null, "onset_of_direct_absorption_at_1_per_μm_eV": 1.88, "onset_above_band_gap_eV": 0.08, "onset_of_direct_absorption_at_10_per_μm_eV": 2.05, "direct_absorption_at_589_nm_per_μm": 26, "efficiency_of_an_ideal_solar_cell_0.5_μm_thick_by_direct_absorption_percent": 23.8}, "ground_state": {"method": "r²SCAN+rVV10", "program": "dft", "energy_above_hull_meV_per_atom": 0, "magnetic_order": "none"}, "notes_on_the_results": {"notes": ["Every transition is moved up by 0.55 eV, which makes the least direct gap 1.87 eV, as in HSE06. The band gap in HSE06 is 1.80 eV, and without phonons nothing is absorbed between the two.", "The transition across r²SCAN+rVV10's least direct gap, at a point near k = (0.29, 0, 1.02), is weak: its Kane energy 2|p|²/m is 0.10 eV, as a mean over polarisations (0.15 across c and 0.00 along c). The first transition at that point whose mean Kane energy is 1 eV or more lies 2.97 eV higher.", "The polarisations' onsets lie close together: their spread, from where one reaches 1 per μm to where all do, is 0.07 eV.", "Up to 9 eV, the mean ε₂, smoothed by 0.1 eV, has 5 peaks, of which the lowest in energy and the most prominent are 15 at 2.2 eV, 12 at 2.8 eV, 12 at 3.3 eV and 7.7 at 6.8 eV.", "Light of 589 nm lies above the direct gap, so the index there is the real part of a complex one, which we haven't tested and which can change fast with the wavelength. The mean index doesn't rise from 656 nm to 486, where it is 4.10 and 3.43, so it has no Abbe number.", "Sunlight (AM1.5G) offers 19.6 mA/cm² above the band gap of 1.80 eV, of which a film 500 nm thick on a mirror, with no reflection at its front, absorbs 17.2 by direct transitions. With only the radiative loss of a perfect absorber with that gap, a film's efficiency would be 23.8%."]}, "run_times": {"this_property": ["HSE06 single point with band energies (4 atoms, 128 k-points, bands at 5 k-points): 3.3 min on 16 vCPUs (Intel Xeon).", "r²SCAN+rVV10 single point with independent-particle optics, 2 runs (4 atoms, 196 k-points): 37 s (1 k-point for the optics, 20 empty bands) and 7.7 min (36 empty bands, k·p interpolation between the k-points) on 4 vCPUs (Intel Xeon).", "Together these used 86 vCPU-minutes."]}}